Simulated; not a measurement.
{"formula": "CaAl2O4", "space_group": "P2_1/m", "property": "point defect", "of": {"defect": "O vacancy", "site": ["O", "2e", 0.6421, 0.25, 0.0715]}, "method": {"name": "DD-RSH-CAM supercell at one k-point, with the atoms held where r²SCAN left them after a search in PBEsol, and corrected for its size", "program": "VASP 6.6.1, with our DFT code for the band gap and the permittivities, and pydefect 0.10.1 for the correction", "known_error": "Seven anion vacancies' levels were 0.2 eV from measured ones on average."}, "notes": ["In our tests on nine oxides of Zn, Cd or main-group metals, DD-RSH-CAM's gap was always wider than the measured one, by 0.7 eV on average. So this gap may be too wide, and levels may lie nearer one edge or both than is given.", "The remaining notes are on the crystal's structure and ground state.", "The gap in r²SCAN is typically 20 to 30% too narrow, by our tests."], "caution": "Some of these results are doubtful; see the notes after them.", "values": {"host_band_gap_eV": 8.77, "stable_charges": [2, 1, 0], "further_charges_may_be_stable": true, "transition_levels": [{"charges": "+2/+1", "above_valence_band_eV": 5.04, "below_conduction_band_eV": 3.74}, {"charges": "+1/0", "above_valence_band_eV": 5.61, "below_conduction_band_eV": 3.17}]}, "structure": {"cell": {"a": 5.559, "b": 3.762, "c": 7.052, "beta": 101.4}, "sites": [["Ca", "2e", 0.2312, 0.25, 0.4282], ["Al", "2e", 0.3464, 0.25, 0.8712], ["Al", "2e", 0.8442, 0.25, 0.8877], ["O", "2e", 0.0424, 0.25, 0.6969], ["O", "2e", 0.1433, 0.25, 0.0746], ["O", "2e", 0.5568, 0.25, 0.6934], ["O", "2e", 0.6421, 0.25, 0.0715]], "relaxed_in": "r²SCAN", "starting_structure": "a calculated one from the Materials Project"}, "ground_state": {"method": "r²SCAN", "program": "our DFT code", "energy_above_hull_meV_per_atom": 0, "magnetic_order": "none"}, "notes_on_the_results": {"notes": ["Charges from +2 to 0 were calculated, in a supercell of 112 atoms whose images lie 11.0 Å apart. There, at one mean-value k-point, away from Γ, VASP relaxed eight defect structures with PBEsol, and then, with r²SCAN, the best at each charge that the defect held. A relaxation stops, often at its first step in the second functional, once it is predicted to gain under 4 meV more in the first or 8 meV in the second, and that gain is counted. One that runs out of steps may have up to 50 meV left. The size correction (after Kumagai and Oba) uses a static permittivity of 8.9 to 10.4 by axis. Of three sites it is on the one that is lowest at a charge of +2, by 0.82 and 1.07 eV in PBEsol. Its other charges were started only there, and on another site its levels may differ. Of the four sites that O has, only three were calculated.", "VASP then ran DD-RSH-CAM on three of the defect's structures and on the perfect cell, with the atoms held. Those are the states that were stable in r²SCAN or might become so, and the hybrid hasn't tested any other charge. The valence-band top is the perfect cell's highest level, moved by r²SCAN's step from its k-point to the true top, and the gap of 8.8 eV is DD-RSH-CAM's by our DFT code. DD-RSH-CAM's share of exact exchange falls from 100% at short range to 32% at long range, which is the inverse of the crystal's electronic permittivity, and is half way between at 0.3 Å.", "As the Fermi level rises through the gap, the defect's charge goes from +2 to +1, then 0. (+2/+1) lies 5.04 eV above the valence-band top and 3.74 eV below the conduction-band bottom. (+1/0) lies 5.61 eV above the valence-band top and 3.17 eV below the conduction-band bottom. No negative state was found to be stable in the gap.", "Counting from the valence-band top, the study from r²SCAN's energies, in HSE06's gap of 6.9 eV, has (+2/+1) at 3.59 eV; (+1/0) at 4.21 eV. That puts (+2/+1) 3.29 eV and (+1/0) 2.67 eV below HSE06's conduction-band bottom.", "At a charge of +2, its 4 nearest Al (at first 1.88 to 1.94 Å away) move about 0.2 Å outwards. At a charge of +1, with one unpaired electron, its 4 nearest Al (at first 1.88 to 1.94 Å away) move about 0.1 Å outwards. At a charge of 0, its 4 nearest Al (at first 1.88 to 1.94 Å away) move about 0.05 Å inwards.", "No run was made at a negative charge, since the search stops where PBEsol shows no level of the defect's own for more electrons, so such a state isn't ruled out."]}, "run_times": {"this_property": ["Our DFT code, r²SCAN DFPT permittivity and Born charges with their ground state (14 atoms, 60 k-points, further k-points of its own for the field's response): 9 s on 16 vCPUs (AMD EPYC).", "Our DFT code, RPA@r²SCAN dielectric matrix at one q-point with its ground state (14 atoms, 4 k-points, 1,298 empty bands, 150 eV screening cutoff): 14 s on 16 vCPUs (AMD EPYC).", "Our DFT code, DD-RSH-CAM single point (14 atoms, 36 k-points): 20 s on 16 vCPUs (AMD EPYC).", "Our DFT code, DD-RSH-CAM's screened stand-in single point with band energies (14 atoms, 36 k-points, bands at 4 k-points): 32 s on 16 vCPUs (AMD EPYC).", "Our DFT code, r²SCAN single point (14 atoms, 60 k-points): 4 s on 4 vCPUs (AMD EPYC).", "Our DFT code, HSE06 single point with band energies (14 atoms, 36 k-points, bands at 4 k-points): 27 s on 16 vCPUs (AMD EPYC).", "Our DFT code, r²SCAN single point with band energies (14 atoms, 128 k-points, bands at 4 k-points): 10 s on 4 vCPUs (AMD EPYC).", "Our DFT code, r²SCAN DFPT Γ-point phonons, permittivity and Born charges with their ground state (14 atoms, 60 k-points, further k-points of its own for the field's response): 17 s on 16 vCPUs (AMD EPYC).", "pydefect, finite-size charge corrections, 10 runs: 2 to 3 s each on 4 vCPUs (AMD EPYC), summing to 27 s.", "Its runs, timed or not, include those on the perfect crystal, and the semilocal search for the defect's structures."]}}